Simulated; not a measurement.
{"formula": "NaNiGaF6", "space_group": "P4_2nm", "property": "effective masses", "method": {"name": "r²SCAN+U without spin–orbit coupling or phonons, as the bare bands' conductivity masses, averaged over each edge's carriers at 300 K", "program": "The DFT code and BoltzTraP2 26.3.1"}, "notes": ["A carrier's mass is the harmonic mean over directions.", "The distance to the next band is the least at one k-point, among the states within 0.1 eV of the edge.", "The masses are averaged over magnetic domains.", "The moments are held in their order, which a real crystal may have lost at 300 K. Another order, even of nearly the same energy, can halve or double a heavy mass.", "Values are capped at 50 mₑ. A heavier mass is only rough, and the interpolation's noise can make it far too light.", "These masses can depend strongly on the U, and with the same U two codes differed by a quarter in one of our tests. Real carriers in such a crystal may hop as small polarons, which are left out.", "The remaining notes are on the crystal's structure and ground state.", "In our tests on five chlorides and bromides, the gap in r²SCAN with a U was up to 1.5 eV too narrow. We have tested no fluoride, whose gap may be several eV too narrow.", "r²SCAN+U can choose the wrong magnetic order, or give one to a crystal that really has none."], "caution": "Some of these results are doubtful; see the notes after them.", "structure": {"cell": {"a": 4.758, "c": 9.274}, "sites": [["Na", "2a", 0, 0, 0], ["Ni", "2a", 0, 0, 0.3296], ["Ga", "2a", 0, 0, 0.6662], ["F", "4c", 0.1787, 0.1787, 0.5065], ["F", "4c", 0.2013, 0.2013, 0.8102], ["F", "4c", 0.2178, 0.2178, 0.1782]], "relaxed_in": "r²SCAN+U (U = 2.4 eV on Ni)", "starting_structure": "a calculated one from the Alexandria database"}, "values": {"electron_mass_mₑ": 45, "electron_masses_by_direction_mₑ": {"in the ab plane": 44, "along c": 49}, "electron_density_of_states_mass_mₑ": 21, "effective_density_of_conduction_states_at_300_K_per_cm3": 2.5e+21, "distance_to_the_next_conduction_band_of_its_spin_eV": 0.0, "hole_mass_mₑ": "over 50", "hole_masses_by_direction_mₑ": {"in the ab plane": "over 50", "along c": "over 50"}, "hole_density_of_states_mass_mₑ": 27, "effective_density_of_valence_states_at_300_K_per_cm3": 3.6e+21, "distance_to_the_next_valence_band_of_its_spin_eV": 0.0}, "ground_state": {"method": "r²SCAN+U", "program": "dft", "energy_above_hull_meV_per_atom": 14, "magnetic_order": "antiferromagnetic"}, "notes_on_the_results": {"notes": ["Holes: 74 mₑ in the ab plane and 84 along c, with a harmonic mean of 77. Their density-of-states mass, with all bands and valleys, is 27.4 mₑ. At the edge's own wavevector, the next band of its spin lies 0.02 eV lower. Among the states within 0.1 eV of the edge, that vertical distance falls to zero.", "The magnetic cell is twice as large as the crystal's primitive cell. That folds the bands, so the next band can be the same one, brought from another wavevector."], "on_the_method": {"known_error": "We have no test on magnets or on bands as narrow as its electrons' and holes', whose masses depend strongly on the functional and the U, and whose real carriers often hop as small polarons."}}, "run_times": {"this_property": ["r²SCAN+U single point with band energies, 7 runs (36 atoms, 96 k-points, spin-polarised): from 47 s (bands at 2 k-points) to 6.6 min (bands at 160 k-points) on 16 vCPUs, summing to 20 min.", "BoltzTraP2, band interpolation and Boltzmann transport (36 atoms, 30 bands, 114 irreducible k-points): 5 s on 4 vCPUs (AMD EPYC).", "Together these used 5.3 vCPU-hours."]}}